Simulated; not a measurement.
{"film": "amorphous InGaZnO₄", "defect": "one added H", "method": "Plane-wave PAW DFT in VASP 6.6.1, with the potentials In_d, Ga_d_GW, Zn, O and H, at 450 eV, in a periodic amorphous cell of about 72 metal atoms, made self-consistent at the one k-point (¼, ¼, ¼). Each run begins with a rough one in PBEsol, which in a charged cell gives a BRMIX warning, as it starts from neutral atoms. Every run is a single point at a structure that r²SCAN relaxed in our DFT code, in a cell that a learned potential had quenched. A defect's structure is a minimum from a search about one site. It needn't be the lowest there, nor its charge the stable one. The cell has one defect for about 100 O, and a uniform background cancels any charge. Its O are matched to the perfect film's by the least movement, which also names any vacant site, and a distance from the defect is from the nearest of that site and its H. r²SCAN and LAK are meta-GGAs, and HSE06 is a screened hybrid. A shift is a core electron's binding energy, as XPS sees it, less its element's mean in the perfect cell. An initial-state shift has no hole, and is that of the depth of r²SCAN's 1s level, for the metals too. A shift with the hole comes from the cost in total energy of taking an electron from one atom's O 1s, In 3d, Ga 2p or Zn 2p shell and out of the cell, while the valence electrons relax, without spin, and the atoms and the other core electrons are held. That cost less the 1s level's depth is set against its mean over eight O, or two atoms of that metal, drawn at random from the perfect cell, and the difference is added to the initial-state shift. A defect's cell is aligned with the perfect one on the levels of the half of the atoms that lie furthest from the defect. The atoms described are any hydroxyl's O, the nearest metal to any H on metal and, where electrons are trapped, the nearby metal or pair of metals whose spheres gain most s electrons in r²SCAN. Beside an H, those must also match the metals that hold the electrons in our DFT code. If that leaves no O or no metal, the most changed one is added, which is that within 4 Å whose 1s level the defect moves most, up or down. In, Ga and Zn count as bonded to O within 2.65, 2.35 and 2.5 Å, and to H within 2.45, 2.2 and 2.25, and H to O within 1.3.", "film's_making": "The film is modelled by 8 cubic, periodic and stoichiometric cells of 168 atoms, with no surface and no hydrogen of their own. A learned potential cooled each from a melt, at 10 K/ps from 1,900 to 700 K, at no pressure. r²SCAN relaxed the cells to zero pressure, though a cube keeps a shear stress of about 1 GPa, and aged them: it put a vacancy (neutral, and +2) or a proton at each O, or a hydride beside each metal atom, relaxed, undid that and relaxed again, and kept any form that was over 0.04 eV lower with no O–O or metal–metal bond. A wider search can still find lower ones. A sputtered or ALD film isn't made so, and its structure may differ.", "known_errors": "An initial-state shift can have the wrong sign beside a defect: in our first 450 or so defects, r²SCAN's hole added 0.4 to 1.0 eV at a hydroxyl, and took 0.3 to 1.0 eV from a metal with trapped electrons, 0.2 ± 0.1 from a hydride's metal and 0.1 ± 0.2 from an O beside a vacancy. Beside a charged defect that was alone, with no free carriers, the shifts would be roughly 0.2 eV higher for each positive charge and lower for each negative one, which can be 100% of them, and that isn't added. The few drawn atoms leave the zero of the shifts with a hole unsure by about 0.04 eV, or 8% of a shift of 0.5 eV. In five defects' cells, a cutoff of 600 eV or four k-points moved r²SCAN's shifts by at most 0.01 eV, or 2% of their mean size. Between gases, such shifts were within about 5% of those of PySCF with all electrons, though each metal had only two or three gases. No larger cell was tried, and no second code has repeated a film.", "lab_check": "Against hydroxyls' measured O 1s shifts in eight crystalline hydroxides and oxyhydroxides, r²SCAN's were 14% (0.16 eV) off on average, mostly too small, which passes our bar of 25%. LAK's and HSE06's were 12% off. In amorphous InGaZnO₄, ZnGa₂O₄ and ZnAl₂O₄, seven separations of O 1s from a metal's line, less the same in that metal's own oxide, were 92% (0.23 eV) off in r²SCAN, which misses that bar, though the sources themselves scatter by 0.1 to 0.3 eV. The shifts of metal–metal bonds in GaSe and InSe had the right sign and were 33% too small, but are too few for a test. No shift at a vacancy or a hydride was checked.", "series": "XPS shifts: added H atoms in amorphous InGaZnO₄", "cell": {"name": "cell 5, site 74", "atoms_with_no_defect": "In24 Ga24 Zn24 O96", "side_Å": 12.84, "film's_density_g/cm³": 5.84}, "charge": "+1", "hydrogen_is": "a hydroxyl", "atoms_within_4_Å_of_the_defect_or_described_below,_by_their_numbers_in_this_cell,_xyz_in_Å": "H 168: 0.00 0.00 0.00; O 74: 0.48 -0.17 -0.86; O 133: -0.89 0.27 1.35; Zn 49: 0.34 1.87 1.31; Zn 50: -0.70 0.79 -2.16; Zn 59: 2.40 0.54 -0.51; In 22: 0.54 -2.32 -0.88; In 10: -2.68 -0.01 0.09; Ga 26: -0.89 -1.47 2.07; O 132: 0.55 -2.32 1.28; O 107: 1.66 2.32 0.00; O 91: -2.00 1.84 -1.01; O 142: -2.25 -0.68 -1.78; O 130: 3.15 -0.46 1.05; O 128: 2.53 -1.87 -1.45; O 127: 1.50 1.26 2.88; O 144: -2.66 -1.67 1.54; O 90: -1.47 -3.18 -0.56; O 108: 0.37 2.35 -2.82; O 141: -1.20 3.02 1.83; Ga 29: -2.38 2.93 0.43; O 139: -0.30 -2.50 -2.92; Ga 45: 1.36 3.25 -1.58; In 5: 2.37 -0.76 2.96; Ga 36: -2.09 -2.41 -2.31", "atoms": [{"line": "O 1s of atom 74", "is": "a hydroxyl's O", "neighbours_(and_how_many_O_each_metal_has)": "Zn at 2.00 Å (5 O), Zn at 2.07 Å (4 O), In at 2.16 Å (6 O); H at 0.994 Å", "from_the_defect_Å": 0.99, "in_the_perfect_film": "Zn at 1.93 Å (5 O), Zn at 1.99 Å (4 O), In at 2.09 Å (6 O), Zn at 2.33 Å (5 O)", "moved_from_there_Å": 0.24, "initial-state_shift_in_r²SCAN_eV": 0.61, "of_which_the_change_from_the_perfect_film_eV": 1.28, "shift_with_the_hole_eV": {"r²SCAN": 1.13, "LAK": 1.24, "HSE06": 1.12}}, {"line": "Zn 2p of atom 50", "is": "the most changed metal within 4 Å", "neighbours": "O at 2.00, 2.01, 2.03, 2.03 and 2.17 Å; nearest metal In at 3.04 Å", "from_the_defect_Å": 2.41, "in_the_perfect_film": "O at 1.93, 2.02, 2.04, 2.06 and 2.25 Å; nearest metal In at 3.06 Å", "moved_from_there_Å": 0.12, "initial-state_shift_in_r²SCAN_eV": -0.21, "of_which_the_change_from_the_perfect_film_eV": 0.24, "shift_with_the_hole_eV": {"r²SCAN": -0.2, "LAK": -0.19, "HSE06": -0.2}}], "other_atoms_within_4_Å": {"columns": "the atom (and its neighbours), its distance from the defect in Å, its initial-state shift in r²SCAN, and the change in that from the perfect film, in eV", "rows": ["O 133 (InGaZn, was InGaZn2) 1.64 0.09 0.14", "Zn 49 (4 O, was 5 O) 2.30 0.30 0.22", "Zn 59 (4 O) 2.51 -0.32 0.20", "In 22 (6 O) 2.54 -0.01 0.07", "In 10 (6 O) 2.68 -0.02 0.00", "Ga 26 (4 O) 2.69 0.05 0.06", "O 132 (In2Ga) 2.70 0.12 -0.03", "O 107 (GaZn2) 2.85 -0.48 0.09", "O 91 (InGaZn2) 2.90 0.12 0.11", "O 142 (InGaZn) 2.95 -0.48 0.10", "O 130 (InZn3) 3.35 0.17 0.13", "O 128 (InGaZn) 3.46 -0.07 0.01", "O 127 (In2GaZn) 3.48 0.35 0.14", "O 144 (In2Ga, was In2Ga2) 3.50 0.19 0.04", "O 90 (In3Ga) 3.54 -0.14 -0.01", "O 108 (InGaZn) 3.69 -0.37 0.06", "O 141 (GaZn3) 3.73 0.35 0.40", "Ga 29 (4 O) 3.80 0.14 0.20", "O 139 (In2GaZn) 3.85 -0.04 0.05", "Ga 45 (4 O) 3.87 -0.40 0.01", "In 5 (5 O) 3.87 0.34 0.05", "Ga 36 (5 O) 3.94 -0.20 0.02"]}, "initial-state_shifts_in_r²SCAN_of_the_cell's_95_O_other_than_a_hydroxyl's": {"mean_change_from_the_perfect_film_of_the_13_within_4_Å_eV": 0.1, "greatest_eV": {"here": 0.67, "at_the_same_sites_in_the_perfect_film": 0.68}, "number_over_+0.8_eV": {"here": 0, "at_the_same_sites_in_the_perfect_film": 0}}, "rough_addition_to_the_shifts_beside_the_defect_if_it_were_alone,_with_no_background_or_free_carriers,_as_a_point_charge_in_the_film's_calculated_static_permittivity_eV": 0.2, "mean_seconds_for_one_hole_on_16_vCPUs,_with_the_last_two_starting_from_r²SCAN's_orbitals": {"the start in PBEsol": 392, "r²SCAN": 634, "LAK": 896, "HSE06": 3622}, "run_times": ["r²SCAN ground state, with core levels and field gradients, in VASP, 2 runs (168 to 169 atoms): 502 to 635 s each on 16 vCPUs (AMD EPYC).", "single points with a core hole in r²SCAN, then LAK, then HSE06, in VASP, 2 runs (169 atoms): 4,832 to 6,260 s each on 16 vCPUs (AMD EPYC).", "LAK ground state, with core levels and field gradients, in VASP (169 atoms): 1,200 s on 16 vCPUs (AMD EPYC).", "HSE06 ground state, with core levels and field gradients, in VASP (169 atoms): 2,803 s on 16 vCPUs (Intel Xeon)."]}